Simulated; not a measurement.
{"material": "amorphous SiO₂/largely crystalline HfO₂ with an oxide layer of 50% Rb and 50% Tb", "family": "dipole layers between amorphous silica and largely crystalline hafnia", "design": {"dopant": "Rb", "codopant": "Tb", "share": 50}, "added_cations_1e14_per_cm2": {"Rb": 3.63, "Tb": 3.63}, "method": "Learned potentials made this structure. NEP89 quenched the two films, and PET-MAD relaxed them, and then, with every mass set to 25 u, melted the middle of the stack at 5000 K, held it at 3200 K for 4.5 ps, cooled it to 1400 K in 9 ps and then to 100 K, and relaxed it. r²SCAN in our DFT code at 500 eV (PAW, Γ point, dipole correction) then relaxed it for up to 12 steps, towards 0.12 eV/Å. Atoms tagged 0 stayed where the potentials put them, and those tagged 2 moved as one body. The undoped stacks' and crystalline oxides' values were calculated beforehand in our DFT code, with the same PAW files. A threshold shift is the vacuum step of a blank, which is the same stack with a layer of HfO₂, less this stack's. The learned potential is poor for open 4f shells, so it melted Y in place of Tb, and only the DFT relaxation tells the two apart. There Tb is trivalent, with its 4f electrons held in the core, so their levels are left out of the gap.", "check_against_measurements": "This method missed its check: for six elements, differences between mean shifts were 0.32 V off, where 0.25 was allowed and predicting no change gives 0.44. That supports a large change's direction, and not its size. The other quantities are unchecked. No measured shift was compared for Rb. No measured shift was compared for Tb.", "limits": "There is no silicon channel, gate metal or fixed charge, and the layer was put at the interface by hand. The potentials have no explicit long-range electrostatics. PET-MAD's energies favour large dipoles more than r²SCAN's do, so it probably exaggerates differences between layers. The slab's free faces can set its gap. The melt's height is fixed by an assumed volume for each oxide, which the added thickness mostly repeats.", "note": "This is one small glass. Its step scatters from glass to glass by 0.6 to 1.2 V, depending on the layer, so only the mean of many is a prediction. A state's shares are as our DFT code divides it among the atoms, and another division would give other shares.", "caution": "Some of these results are doubtful; see the notes after them.", "zero_of_the_shifts": "The blank only adds HfO₂ to HfO₂, which should shift nothing, yet its vacuum step lies 0.26 ± 0.05 V from that of the stack with no layer, for an unknown cause. So the zero of these shifts is unsure by about that much, and those from the blank were mostly more negative than the measured ones.", "threshold_shift_of_all_cells_V": {"mean": -1.155, "standard_error": 0.095, "cells": 125, "mean_from_the_stack_with_no_layer": -0.887}, "r2SCAN": {"vacuum_step_hafnia_less_silica_eV": -0.453, "slab_gap_eV": 3.949, "highest_filled_state_shares": {"O": 0.94, "Si": 0.03, "Hf": 0.01, "Rb": 0.01, "Tb": 0.01}, "lowest_empty_state_shares": {"O": 0.59, "Si": 0.08, "Hf": 0.21, "Rb": 0.04, "Tb": 0.08}, "threshold_shift_V": -1.369, "largest_force_left_eV_per_angstrom": 0.07, "dopants": {"Rb": {"effective_coordination_number": 5.89, "oxygen_bond_angstrom": 2.873, "share_of_its_oxygens_on_Si": 0.62, "share_of_its_oxygens_on_Hf": 0.43}, "Tb": {"effective_coordination_number": 5.44, "oxygen_bond_angstrom": 2.275, "share_of_its_oxygens_on_Si": 0.39, "share_of_its_oxygens_on_Hf": 0.61}}, "Si_O_Si_bridges": 44, "oxygens_on_one_Si": 8, "O_O_bonds": 0}, "structure_from_the_learned_potentials": {"cell_angstrom": [10.5, 10.5, 29.0], "elements": "O O Si O O O O O O Si Si Si Si O O Si O Si O O O Si Si O O Si O O Si O O O O Si O Si Si O O Si O O O O O O O O Si O O O Si O O O O Si Si Si Si O Si Si O O O O O Si O O Hf O O Hf O Hf Hf O O O Hf Hf O O Hf O Hf O Hf O O O Hf O Hf O O O O O Hf O O O O O O O O O O O O O O O O Hf O O Hf Hf O O O Hf O O Hf Hf O O O Hf O O Hf Hf O Hf Hf Hf O Rb O O O O O Rb Rb Tb Tb O Tb Rb Tb O", "tags": "1100100101001000111011101110101010011110011010010110010101100001001110102121212121212111222222121111122122221112111121111112112222112222122121221111111111111111", "positions_angstrom": [[0.408, 6.912, 11.687], [4.356, 8.634, 9.795], [0.344, 5.976, 6.097], [9.718, 9.804, 5.285], [4.309, 3.032, 10.448], [4.152, 6.838, 7.784], [7.251, 0.693, 5.17], [1.937, 4.424, 10.328], [0.529, 8.757, 7.404], [6.94, 0.682, 11.05], [0.458, 9.596, 8.776], [3.5, 6.407, 6.356], [2.808, 5.762, 10.559], [6.832, 5.11, 6.647], [0.654, 3.058, 7.828], [5.507, 4.121, 6.515], [6.935, 10.472, 9.602], [8.506, 9.786, 13.178], [8.055, 5.796, 8.952], [6.113, 8.684, 7.789], [1.897, 1.939, 10.181], [5.121, 4.185, 9.598], [7.857, 5.522, 10.507], [4.323, 5.068, 5.9], [9.115, 0.359, 14.254], [2.74, 3.112, 10.879], [2.275, 7.127, 9.972], [5.189, 3.599, 8.023], [0.612, 2.074, 9.144], [5.562, 2.706, 5.643], [8.254, 6.99, 11.164], [8.28, 10.356, 7.373], [7.402, 2.26, 11.021], [6.818, 10.139, 8.056], [4.544, 0.043, 5.253], [9.05, 2.054, 14.372], [2.86, 4.672, 13.413], [5.593, 0.38, 11.828], [9.919, 8.827, 9.866], [5.759, 1.071, 5.806], [3.595, 9.379, 7.404], [2.941, 8.814, 11.985], [9.866, 2.35, 10.128], [9.48, 6.137, 7.026], [1.574, 5.225, 14.228], [8.721, 3.647, 7.377], [3.735, 7.748, 5.394], [1.841, 9.585, 9.658], [0.486, 8.895, 5.77], [9.524, 2.494, 12.798], [7.23, 8.964, 13.685], [1.92, 6.02, 6.574], [4.563, 8.34, 8.208], [6.415, 4.734, 10.444], [1.916, 9.595, 5.325], [4.192, 5.484, 9.798], [0.292, 7.362, 5.2], [2.823, 8.595, 10.403], [8.895, 2.844, 11.341], [8.717, 0.44, 5.901], [3.476, 9.358, 5.775], [0.119, 4.393, 5.618], [10.071, 3.192, 6.612], [9.717, 7.864, 11.235], [9.642, 1.796, 5.9], [0.574, 0.648, 8.4], [2.715, 3.242, 12.538], [10.227, 2.499, 15.435], [3.342, 7.498, 16.708], [8.234, 5.179, 7.514], [8.234, 0.047, 11.784], [5.866, 0.78, 7.403], [6.552, 5.844, 22.304], [10.218, 5.705, 20.09], [4.804, 6.958, 22.013], [6.368, 6.904, 18.396], [6.551, 4.471, 23.776], [3.079, 6.681, 18.589], [1.305, 3.181, 23.404], [6.268, 6.882, 16.336], [3.054, 4.472, 23.775], [6.451, 0.388, 20.231], [8.304, 8.431, 23.4], [3.205, 9.698, 15.893], [1.306, 9.686, 21.817], [6.798, 3.35, 19.25], [8.23, 10.028, 19.568], [10.025, 0.42, 20.232], [3.052, 5.844, 22.301], [3.053, 9.721, 23.776], [10.054, 0.598, 22.3], [10.053, 4.474, 23.777], [3.054, 2.031, 23.83], [6.554, 7.281, 23.829], [1.036, 9.688, 19.691], [1.305, 4.435, 21.82], [10.208, 6.872, 18.252], [9.452, 4.114, 17.727], [4.557, 7.776, 19.392], [2.866, 1.171, 16.112], [3.964, 2.641, 19.182], [8.302, 4.436, 21.821], [8.304, 3.18, 23.403], [4.229, 10.23, 17.795], [10.054, 2.033, 23.828], [3.053, 7.28, 23.826], [4.804, 1.709, 22.013], [10.054, 7.284, 23.828], [8.329, 0.686, 18.066], [6.748, 8.826, 18.748], [8.253, 6.283, 18.441], [8.302, 9.685, 21.816], [1.167, 0.274, 18.057], [2.987, 0.132, 20.065], [9.703, 8.678, 19.014], [3.036, 5.331, 20.156], [8.303, 6.96, 22.012], [6.486, 5.751, 20.168], [4.746, 5.432, 18.002], [8.429, 4.422, 19.519], [1.57, 7.894, 19.02], [10.245, 6.554, 16.323], [5.054, 4.156, 19.678], [6.553, 0.595, 22.303], [1.718, 9.09, 14.808], [1.425, 5.508, 18.058], [10.053, 9.724, 23.769], [1.305, 8.431, 23.4], [4.803, 9.682, 21.819], [1.305, 1.712, 22.013], [2.882, 1.394, 18.073], [1.134, 4.21, 19.685], [4.804, 4.433, 21.818], [6.554, 2.031, 23.829], [6.554, 9.722, 23.775], [4.804, 8.428, 23.402], [1.519, 2.962, 18.075], [8.303, 1.712, 22.012], [3.053, 0.595, 22.304], [4.538, 6.323, 15.635], [1.303, 6.961, 22.011], [4.904, 9.737, 19.622], [10.053, 5.846, 22.304], [4.804, 3.18, 23.402], [7.622, 2.566, 14.734], [5.2, 2.232, 13.866], [4.551, 10.103, 14.598], [9.984, 3.095, 19.944], [8.813, 4.468, 11.267], [3.069, 5.805, 12.196], [4.069, 4.626, 14.49], [8.259, 6.297, 14.386], [6.799, 10.434, 16.138], [9.997, 1.916, 17.897], [1.702, 7.498, 13.415], [9.69, 8.761, 12.664], [5.124, 9.035, 12.914], [1.366, 0.771, 13.195], [0.524, 4.518, 16.215], [4.152, 7.391, 14.1]]}, "structure_after_r2SCAN": {"cell_angstrom": [10.5, 10.5, 29.0], "elements": "O O Si O O O O O O Si Si Si Si O O Si O Si O O O Si Si O O Si O O Si O O O O Si O Si Si O O Si O O O O O O O O Si O O O Si O O O O Si Si Si Si O Si Si O O O O O Si O O Hf O O Hf O Hf Hf O O O Hf Hf O O Hf O Hf O Hf O O O Hf O Hf O O O O O Hf O O O O O O O O O O O O O O O O Hf O O Hf Hf O O O Hf O O Hf Hf O O O Hf O O Hf Hf O Hf Hf Hf O Rb O O O O O Rb Rb Tb Tb O Tb Rb Tb O", "tags": "1100100101001000111011101110101010011110011010010110010101100001001110102121212121212111222222121111122122221112111121111112112222112222122121221111111111111111", "positions_angstrom": [[0.31, 6.786, 11.525], [4.32, 8.577, 9.802], [0.344, 5.976, 6.097], [9.718, 9.804, 5.285], [4.274, 2.993, 10.405], [4.152, 6.838, 7.784], [7.251, 0.693, 5.17], [1.892, 4.342, 10.199], [0.529, 8.757, 7.404], [6.864, 0.636, 11.048], [0.458, 9.596, 8.776], [3.5, 6.407, 6.356], [2.715, 5.705, 10.458], [6.832, 5.11, 6.647], [0.654, 3.058, 7.828], [5.507, 4.121, 6.515], [6.872, 10.442, 9.597], [8.416, 9.629, 13.079], [8.055, 5.735, 8.965], [6.113, 8.684, 7.789], [1.86, 1.874, 10.15], [5.083, 4.165, 9.59], [7.808, 5.485, 10.512], [4.323, 5.068, 5.9], [8.924, 0.21, 14.191], [2.703, 3.055, 10.812], [2.207, 7.073, 9.844], [5.189, 3.599, 8.023], [0.58, 2.07, 9.133], [5.562, 2.706, 5.643], [8.169, 6.973, 11.12], [8.28, 10.356, 7.373], [7.338, 2.206, 10.966], [6.818, 10.139, 8.056], [4.544, 0.043, 5.253], [8.88, 1.899, 14.257], [2.756, 4.592, 13.301], [5.524, 0.322, 11.825], [9.889, 8.818, 9.822], [5.759, 1.071, 5.806], [3.595, 9.379, 7.404], [2.807, 8.69, 11.93], [9.816, 2.361, 10.082], [9.48, 6.137, 7.026], [1.472, 5.12, 14.125], [8.721, 3.647, 7.377], [3.735, 7.748, 5.394], [1.838, 9.568, 9.631], [0.486, 8.895, 5.77], [9.451, 2.355, 12.726], [7.15, 8.745, 13.495], [1.92, 6.02, 6.574], [4.563, 8.34, 8.208], [6.351, 4.74, 10.456], [1.916, 9.595, 5.325], [4.133, 5.448, 9.755], [0.292, 7.362, 5.2], [2.761, 8.513, 10.351], [8.824, 2.789, 11.302], [8.717, 0.44, 5.901], [3.476, 9.358, 5.775], [0.119, 4.393, 5.618], [10.071, 3.192, 6.612], [9.658, 7.802, 11.144], [9.642, 1.796, 5.9], [0.574, 0.648, 8.4], [2.614, 3.165, 12.454], [10.039, 2.311, 15.335], [3.056, 7.404, 16.523], [8.234, 5.179, 7.514], [8.168, -0.038, 11.725], [5.866, 0.78, 7.403], [6.232, 5.687, 22.052], [9.906, 5.579, 19.843], [4.483, 6.8, 21.761], [6.076, 6.793, 18.211], [6.231, 4.314, 23.524], [2.766, 6.58, 18.384], [0.984, 3.023, 23.152], [6.02, 6.84, 16.156], [2.734, 4.314, 23.523], [6.136, 0.269, 19.987], [7.983, 8.274, 23.148], [3.026, 9.56, 15.695], [0.986, 9.529, 21.565], [6.486, 3.249, 18.953], [7.921, 9.915, 19.332], [9.718, 0.304, 19.969], [2.732, 5.687, 22.049], [2.732, 9.564, 23.524], [9.733, 0.44, 22.048], [9.733, 4.317, 23.525], [2.733, 1.873, 23.578], [6.233, 7.123, 23.577], [0.727, 9.577, 19.434], [0.984, 4.278, 21.568], [9.906, 6.76, 18.007], [9.147, 4.005, 17.481], [4.25, 7.652, 19.184], [2.674, 1.054, 15.858], [3.676, 2.516, 18.919], [7.981, 4.278, 21.569], [7.983, 3.023, 23.151], [3.94, 10.09, 17.574], [9.733, 1.875, 23.576], [2.732, 7.123, 23.574], [4.483, 1.552, 21.761], [9.733, 7.126, 23.576], [7.985, 0.566, 17.835], [6.445, 8.697, 18.551], [7.956, 6.178, 18.216], [7.981, 9.528, 21.564], [0.885, 0.159, 17.799], [2.672, 0.014, 19.82], [9.401, 8.583, 18.724], [2.735, 5.189, 19.909], [7.982, 6.803, 21.76], [6.174, 5.612, 19.928], [4.435, 5.33, 17.739], [8.118, 4.3, 19.263], [1.254, 7.77, 18.81], [9.968, 6.427, 16.075], [4.744, 4.028, 19.424], [6.232, 0.438, 22.051], [1.486, 9.038, 14.663], [1.122, 5.405, 17.842], [9.732, 9.566, 23.517], [0.984, 8.274, 23.148], [4.482, 9.525, 21.567], [0.984, 1.555, 21.761], [2.59, 1.276, 17.81], [0.825, 4.093, 19.452], [4.484, 4.276, 21.566], [6.234, 1.873, 23.577], [6.234, 9.564, 23.523], [4.483, 8.271, 23.15], [1.241, 2.864, 17.828], [7.983, 1.554, 21.76], [2.732, 0.438, 22.052], [4.307, 6.198, 15.529], [0.982, 6.803, 21.759], [4.598, 9.611, 19.403], [9.732, 5.689, 22.052], [4.484, 3.022, 23.15], [7.465, 2.489, 14.54], [4.987, 2.059, 13.971], [4.407, 9.946, 14.43], [9.676, 2.975, 19.694], [8.731, 4.421, 11.298], [2.945, 5.723, 12.089], [3.989, 4.531, 14.336], [7.942, 5.992, 14.255], [6.657, 10.013, 15.943], [9.692, 1.775, 17.68], [1.508, 7.393, 13.339], [9.666, 8.677, 12.577], [5.009, 8.87, 12.763], [1.246, 0.692, 13.068], [0.295, 4.366, 16.027], [3.926, 7.287, 13.997]]}, "notes_on_the_results": {"known_limit": "Where our DFT code holds a lanthanide's 4f shell in the core, it uses pslibrary's PAW files with an added f projector. That projector was set by agreement with VASP, so a repeat in VASP isn't wholly independent. "}, "run_times": ["melt and quench of 2 cells with the learned potential PET-MAD, 64 runs (160 atoms): 2,003 to 4,885 s each on 4 vCPUs (AMD EPYC, Intel Xeon).", "r²SCAN relaxation in our DFT code, 125 runs (160 atoms): 117 to 984 s each on 16 vCPUs (AMD EPYC, Intel Xeon).", "HSE06 single point in our DFT code, 4 runs (160 atoms): 508 to 634 s each on 16 vCPUs (AMD EPYC)."]}